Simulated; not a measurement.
{"formula": "Pd4AlSn", "space_group": "Pnma", "property": "Mössbauer parameters", "of": {"nucleus": "119Sn"}, "method": {"name": "r²SCAN", "program": "dft", "known_error": "In our tests its isomer shifts missed 27 measured ones by 0.12 mm/s on average, and its splittings were typically a quarter off, and too large for tin(II)."}, "notes": ["The parameters are for atoms at rest. Velocities are for the γ ray of 23.87 keV. The splitting has the sign of eQVzz, for the excited level's tabulated quadrupole moment Q of −132 mb (Stone, IAEA, INDC(NDS)-0833, 2021).", "The isomer shift is against CaSnO₃ or SnO₂, from the density at the nucleus by a straight line that is fitted to the measured shifts of 27 sites. How well it ranks similar crystals hasn't been tested.", "Spin–orbit coupling is left out, which can move the gradients at and beside Sn. In our tests it moved some heavy elements' by next to nothing, and Bi's in Bi₂Se₃ by over half."], "structure": {"cell": {"a": 7.043, "b": 3.313, "c": 16.301}, "sites": [["Pd", "4c", 0.0151, 0.25, 0.0669], ["Pd", "4c", 0.0517, 0.25, 0.7947], ["Pd", "4c", 0.1222, 0.25, 0.5528], ["Pd", "4c", 0.1313, 0.25, 0.3429], ["Al", "4c", 0.2516, 0.25, 0.9453], ["Sn", "4c", 0.2631, 0.25, 0.1868]], "relaxed_in": "r²SCAN", "starting_structure": "a calculated one from the Alexandria database"}, "values": {"sites": {"Sn": {"isomer_shift_mm_per_s": 1.64, "quadrupole_splitting_mm_per_s": -1.17, "Vzz_1e21_V_per_m2": 13.8, "asymmetry": 0.35, "Vzz_axis": "along b"}}}, "ground_state": {"method": "r²SCAN", "program": "dft", "energy_above_hull_meV_per_atom": 29, "magnetic_order": "none"}, "notes_on_the_results": {"notes": ["By Löwdin's projections, Sn's valence shell holds 1.36 s and 2.66 p electrons, of which the p orbital along the axis of Vzz holds 0.80 electrons, and the two across it 0.93 each on average. These counts move charge from anions to cations, so they compare only between sites with like neighbours, and to about 0.03 electron. In our tests an imbalance of under 0.2 electron followed the gradient poorly. In a few test crystals an s electron was worth about +3.6 mm/s of shift, and a p electron −0.4."]}, "run_times": {"this_property": ["r²SCAN single point with electric field gradients, 2 runs (24 atoms): 47 s (315 k-points) and 50 s (504 k-points) on 16 vCPUs (Intel Xeon).", "r²SCAN single point (24 atoms, 315 k-points): 20 s on 16 vCPUs (AMD EPYC).", "Together these used 31 vCPU-minutes."]}}